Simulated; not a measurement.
{"formula": "Ba2Nb2O7", "space_group": "Cmc2_1", "property": "point defect", "of": {"defect": "V on Nb's site", "site": ["Nb", "4a", 0, 0.3364, 0.451]}, "method": {"name": "r²SCAN supercell at one k-point, searched from several starting structures in PBEsol, relaxed in VASP, given its energies by single points in our DFT code, corrected for its size, and set against HSE06's band edges", "program": "VASP 6.6.1 for the supercells' structures, with our DFT code for their energies, our DFT code for the band edges and the permittivity, and pydefect 0.10.1 for the correction", "known_error": "Twenty-nine levels of Ti to Cu, nearly all in tetrahedral semiconductors, were 0.2 eV from measured ones on average, but both in gaps of over 3.5 eV were 0.8 too high; formation energies were 0.5 eV off for Schottky and Frenkel pairs, nearly all in halides, and a like calculation of neutral oxygen vacancies was 0.8 eV off. All those tests but the oxygen vacancies' had VASP's energies for the supercells, and not our DFT code's. The cells weren't relaxed again in our DFT code, which would usually change the energies only slightly."}, "notes": ["The remaining notes are on the crystal's structure and ground state.", "In a wide-gap oxide of Ti, V, Nb, Ta, Mo or W, the gap in r²SCAN is typically 0 to 15% below the measured edge of absorption, by our tests."], "caution": "Some of these results are doubtful; see the notes after them.", "structure": {"cell": {"a": 4.018, "b": 27.277, "c": 6.019}, "sites": [["Ba", "4a", 0, 0.0514, 0], ["Ba", "4a", 0, 0.2008, 0.4276], ["Nb", "4a", 0, 0.3364, 0.451], ["Nb", "4a", 0, 0.4389, 0.9934], ["O", "4a", 0, 0.0531, 0.5242], ["O", "4a", 0, 0.1527, 0.9833], ["O", "4a", 0, 0.2873, 0.6632], ["O", "4a", 0, 0.2968, 0.2116], ["O", "4a", 0, 0.3906, 0.7828], ["O", "4a", 0, 0.403, 0.2788], ["O", "4a", 0, 0.4941, 0.7899]], "relaxed_in": "r²SCAN", "starting_structure": "a guess, made by putting other elements into another crystal's structure, and relaxing or resizing it with learned potentials"}, "values": {"host_band_gap_eV": 4.26, "stable_charges": null, "transition_levels": [{"charges": "+3/+2", "above_valence_band_eV": null, "below_conduction_band_eV": null}, {"charges": "+2/0", "above_valence_band_eV": null, "below_conduction_band_eV": null}, {"charges": "0/-1", "above_valence_band_eV": 3.25, "below_conduction_band_eV": 1.01}], "formation_energy_with_fermi_level_at_valence_band_top_eV": {"+3": null, "+2": null, "+1": -0.09, "0": 0.99, "-1": 4.24, "-2": 9.23}, "formation_energy_with_fermi_level_in_mid_gap_eV": 0.99, "growth_for_these_energies": {"favours_the_defect": "most", "chemical_potentials_from_elements_at_0_K_eV": {"V": -7.26, "Nb": -7.82}, "in_equilibrium_with": ["the phases into which the crystal would decompose, in its place", "solid BaNb₂O₆ from the Materials Project", "solid Ba₅Nb₄O₁₅ from the Materials Project", "solid Ba₃V₂O₈ from the Materials Project"]}, "unpaired_electrons": {"+3": null, "+2": 0, "0": 0, "-1": 1}}, "ground_state": {"method": "r²SCAN", "program": "our DFT code", "energy_above_hull_meV_per_atom": 10, "magnetic_order": "none"}, "notes_on_the_results": {"notes": ["Charges from +4 to −2 were calculated, in a supercell of 88 atoms whose images lie 10.0 Å apart. There, at one mean-value k-point, away from Γ, VASP relaxed 33 defect structures with PBEsol, and then, with r²SCAN, the best at each charge that the defect held. A relaxation stops, often at its first step in the second functional, once it is predicted to gain under 4 meV more in the first or 8 meV in the second, and that gain is counted. One that runs out of steps may have up to 50 meV left. The size correction (after Kumagai and Oba) uses a static permittivity of 25 to 195 by axis. Of two sites it is on the one that is lowest at a charge of 0, by 0.17 eV in PBEsol. Its other charges were started only there, and on another site its levels may differ.", "Aligned by the mean electrostatic potential, HSE06's valence-band top lies 0.73 eV below r²SCAN's, and its conduction-band bottom 0.30 eV above r²SCAN's, whose gap is 3.23 eV with the supercell's settings. Unless it is said below, a deep level stays put while those edges move, so its depth changes by that edge's shift.", "The formation energies and levels are from single points in our DFT code with r²SCAN, at the same k-point, on the structures that VASP relaxed: the perfect cell's and the defect's at charges of +4, +3, +2, +1, 0, −1 and −2. The elements' energies are our DFT code's too, as the chemical potentials are. The structures, the spins, the orbitals that decide which states count and the relaxation that follows a capture are VASP's. So are r²SCAN's own gap and band edges above.", "At a charge of 0, it has 5 O at 1.66 to 2.01 Å, where Nb had 5 O at 1.80 to 2.09 Å. At a charge of −1, with one unpaired electron and 81% of the atoms' spin on one V, it has 5 O at 1.69 to 2.07 Å, where Nb had 5 O at 1.80 to 2.09 Å. At a charge of +3, with one unpaired electron and 86% of the atoms' spin on two O, it has 6 O at 1.73 to 2.08 Å, where Nb had 5 O at 1.80 to 2.09 Å, and lies 0.6 Å off the site, and 2 O atoms have moved 0.7 to 0.8 Å off their sites, and two O have formed a bond of 1.35 Å.", "These energies put the crystal 10 meV per atom above its competing phases of other formulas, which is within the functional's error, so it is taken as level with them, which narrows the chemical potentials' range or fixes them.", "Where V has a partly filled d or f shell, its levels are less sure, since r²SCAN misplaces such a shell. At a charge of −2 a state with two unpaired electrons lay lowest in PBEsol, but had some of its charge in a band. So the one that was kept, with no unpaired electrons, may be an excited state, and that charge more stable than it seems.", "The closed shell at a charge of +2 came out unstable beside a stable open one, from whose structure it wasn't started. So a lower form or spin of it may have been missed, and its energy and levels aren't settled.", "These numbers aren't settled, and are only for information. With the Fermi level at the valence-band top, the formation energy came out at −1.21 eV at a charge of +2.", "O₂ is taken as no richer than at 1000 K and 1 bar, and all else is at 0 K. With the Fermi level near enough to the valence-band top, or less than 0.02 eV below the conduction-band bottom, its energy is below zero, so it would form until it had pushed the Fermi level back.", "At a charge of −2, where it isn't stable, the last carriers may be the band's own, which only so small a cell holds near the defect. An electron that might trap itself beside it wasn't sought. Only the nearest neighbours are listed, so longer bonds may be left out. In such a compound of Nb, HSE06's gap may be too wide as well as too narrow, and the levels' depths err with it. The edges' error also passes into the formation energies of charged states, and of those with a shallow or localised carrier.", "With two or more holes, this defect may have a lower structure than the search found, since the atoms around it can then bond or move in more ways than were tried. So the values that this is likeliest to change aren't given, and the others are for the structures that were found."]}, "run_times": {"this_property": ["Our DFT code, r²SCAN single point (22 atoms, 40 k-points): 19 s on 4 vCPUs (AMD EPYC).", "Our DFT code, HSE06 single point (22 atoms, 36 k-points): 82 s on 16 vCPUs (AMD EPYC).", "Our DFT code, r²SCAN single point with band energies (22 atoms, 100 k-points, bands at 4 k-points): 35 s on 4 vCPUs (AMD EPYC).", "Our DFT code, r²SCAN DFPT Γ-point phonons, permittivity and Born charges with their ground state (22 atoms, 40 k-points, further k-points of its own for the field's response): 1.8 min on 16 vCPUs (AMD EPYC).", "Our DFT code, r²SCAN DFPT Γ-point phonons with their ground state (22 atoms, 120 k-points): 3.3 min on 16 vCPUs (AMD EPYC).", "pydefect, finite-size charge corrections, 37 runs: 2 to 4 s each on 4 vCPUs, summing to 1.9 min.", "Our DFT code, r²SCAN single point, 8 runs (88 atoms, 1 k-point): from 23 s to 4.0 min (spin-polarised, charged cell) on 4 vCPUs (Intel Xeon), summing to 16 min.", "Its runs, timed or not, include those on the perfect crystal, and any on an element, but not those behind its hull of competing phases."]}}